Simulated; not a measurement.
{"fragment": "NH3", "formula": "H3N", "covered_by": "tmm*, 3 in the cell, or 2.2 a nm²", "abbreviations": {"tmm": "trimethylenemethane, C4H6"}, "face": "Ru(10-15)", "about": "Part of a network of reactions for the thermal atomic layer deposition of Ru on itself. The slab was cut from the crystal at rev-vdW-DF2's lattice (a = 2.711, c = 4.276 Å), and is 7.2 Å thick, with its lowest 50% of atoms held. It has narrow (0001) terraces, between steps of both close-packed sorts. In rev-vdW-DF2's tests of this slab with Cl, CO and an adatom, a finer k-mesh than the energies' moved an energy of adsorption by up to 0.01 eV (0.6%), a wider cell (where the site was the same) by 0.01 eV (0.6%), and more held layers by 0.13 eV (7.0%), where the percentages are of those energies' mean size.", "method": "Plane-wave PAW DFT in our DFT code. rev-vdW-DF2 made the structures and vibrations, from starts that learned potentials proposed, and r²SCAN+rVV10, optB88-vdW and RPBE are single points on those structures. optB88-vdW is close kin to rev-vdW-DF2, so their agreement shows little. RPBE has no dispersion, so it binds large fragments too weakly, to the slab and to each other. A star marks what is adsorbed. Energies are electronic, with no zero-point energy unless they say so. PET-MAD ran with D3 dispersion. The slab is Ru80, with its lowest 40 atoms held, in a cell of 1.35 nm² by 22.5 Å, with a dipole correction. Its k-mesh is 2×2 shifted for structures and 3×3 for energies, which are extrapolated from a Gaussian smearing of 0.2 eV. Each energy had a search for lower electronic states. rev-vdW-DF2's also tested for a magnet, and the other methods have spin only where it found one. In a bond or a structure the slab's atoms are marked (s) and the layer's (l), and z is from the slab's highest atom under the layer alone. Atoms count as bonded within 1.22 times the sum of their covalent radii plus 0.1 Å, and hollows of different stacking aren't told apart. Wavenumbers are with the slab held still, so by the reduced mass the stretch of a bond to one of its atoms is too low, by up to about half where that atom is much the lighter. The layer is held still too, so the stretch of a heavy atom's bond to one of its light atoms can be several times too low. The layer's copies are spectators, and whatever the equation names is added to them. Every structure has that same count, which stay whole on the slab but are arranged anew, and its energy is taken against the layer alone, as its own search arranged it, which needn't be the lowest way. What is added can squeeze the spectators into the rest of a small cell, which can cost more than on a wide face at this coverage. Only a metal atom that is added, bare or in a complex, may bond to spectators, and not if one of its ligands is their like. Any other bond to one counts as another species, and so as another step. Whether such a layer would form, or last at a process's temperature, isn't tested here.", "the_layer_alone_in_rev-vdW-DF2": {"copies_by_their_bonds": {"C to 1 Ru (×4)": 2, "C to 1 Ru (×3)": 1}}, "known_errors": ["Against 9 binding energies of H, O and small molecules on Ru, Rh and Ir, derived from measurements, the mean absolute error was 0.33 eV (29% of the mean size) in rev-vdW-DF2, 0.49 (43%) in r²SCAN+rVV10, 0.33 (29%) in optB88-vdW and 0.29 (25%) in RPBE. In rev-vdW-DF2, all of them were too strong. RPBE's error is mostly that of NH₃ and two alkanes, which it binds too weakly or not at all. In rev-vdW-DF2, 7 differences between them of over 0.2 eV (0.61 on average) were 25% off, and 100% had the right sign. So rev-vdW-DF2 missed our pass mark (0.2 eV and 25%, with differences under 50% off and 85% right in sign). Trends between faces are barely tested. No measured case had a halogen, a precursor or a large ligand, or was on Mo or a compound.", "That check is of clean faces. Among spectators only two values were checked, water's binding among O on Ru and CO's barrier to burning among O on Rh (with 0.44 of a layer, against the measured 0.5), and the mean absolute error was 0.18 eV (20% of the mean size) in rev-vdW-DF2, 0.33 (37%) in r²SCAN+rVV10, 0.18 (21%) in optB88-vdW and 0.27 (30%) in RPBE. These are too few for a pass.", "A lower arrangement may exist. A fragment that is no step's reactant has seldom had such a start.", "Of 161 random states and tops on covered faces, a search twice as long from another seed found one lower by over 0.1 eV for 29 (18%), by 1.12 eV at most, and only a higher one for 25. It found one for 1 of the 2 that had none.", "In 14 random cases with no spin in the narrower cells, VASP's r²SCAN+rVV10 gave the saddles' heights over their two ends within 0.008 eV of this program's on average (1.0% of their mean size), and 0.04 eV at worst."], "search": "The learned potential PET-MAD relaxed 64 starts, and then 32 changes to the lowest. Another learned potential relaxed the lowest again. DFT relaxed 5 of the proposed structures.", "reaction": "NH3(g) → NH3*", "its_energy_eV": {"covered": {"rev-vdW-DF2": -1.06, "r²SCAN+rVV10": -1.17, "optB88-vdW": -1.07, "RPBE": -0.49, "range": "0.68 eV, 72% of their mean size (0.11 eV without RPBE)", "signs": "agree"}, "clean": {"rev-vdW-DF2": -1.35, "r²SCAN+rVV10": -1.48, "optB88-vdW": -1.33, "RPBE": -0.85}}, "rise_from_the_clean_face_eV": {"rev-vdW-DF2": 0.29, "r²SCAN+rVV10": 0.31, "optB88-vdW": 0.26, "RPBE": 0.36, "range": "0.10 eV, 33% of their mean size (0.05 eV without RPBE)", "signs": "agree"}, "in_rev-vdW-DF2": {"bonded": "N to 1 Ru", "bonded_on_the_clean_face": "N to 1 Ru", "bonds_to_the_slab_Å": {"N1–Ru(s)": [2.21]}, "own_bonds_Å": {"N1–H2": 1.02, "N1–H3": 1.02, "N1–H4": 1.03}, "bader_charge_e": 0.11, "bader_charges_e": {"N1": -1.03, "H2": 0.37, "H3": 0.38, "H4": 0.38}, "work_function_eV": {"the_layer_alone": 4.13, "with_it": 3.77}, "wavenumbers_cm-1": "93 137 141 321 563 578 1139 1567 1580 3253 3389 3442", "to_the_nearest_spectators_Å": ["H3–H(l) 2.26", "H2–C(l) 2.81", "H4–H(l) 3.97"], "structure_Å": "N1 0.00 0.00 1.81; H2 0.39 0.52 2.61; H3 -0.24 -0.95 2.12; H4 -0.87 0.47 1.51; Ru(s) 1.29 0.05 0.02; H(l) -0.58 -3.05 1.36; C(l) 1.60 2.98 2.02; H(l) -4.67 0.95 2.57"}, "run_times": ["a search for a fragment's layers with the learned potential PET-MAD (160 atoms): 4,257 s on 16 vCPUs (AMD EPYC).", "anneals by molecular dynamics, and relaxations with a learned potential, and not DFT (110 atoms): 30 s on one shared H100.", "relaxations with a learned potential, and not DFT, 2 runs (110 to 114 atoms): 2 s each on one shared H100.", "rev-vdW-DF2 relaxation of a slab in our DFT code, 10 runs (110 to 114 atoms): 142 to 516 s each on 16 vCPUs (AMD EPYC, Intel Xeon).", "rev-vdW-DF2 single point on a slab in our DFT code, with a search for lower electronic states, 6 runs (110 to 114 atoms): 73 to 1,589 s each on 16 vCPUs (AMD EPYC, Intel Xeon).", "a search for a fragment's poses with the learned potential PET-MAD (84 atoms): 68 s on 16 vCPUs (AMD EPYC).", "a search for a fragment's poses among spectators with the learned potential PET-MAD (114 atoms): 642 s on 16 vCPUs (Intel Xeon).", "r²SCAN+rVV10 single point on a slab in our DFT code, with a search for lower electronic states, 3 runs (110 to 114 atoms): 245 to 289 s each on 16 vCPUs (AMD EPYC).", "optB88-vdW single point on a slab in our DFT code, with a search for lower electronic states, 3 runs (110 to 114 atoms): 73 to 239 s each on 16 vCPUs (AMD EPYC, Intel Xeon).", "RPBE single point on a slab in our DFT code, with a search for lower electronic states, 3 runs (110 to 114 atoms): 62 to 73 s each on 16 vCPUs (AMD EPYC, Intel Xeon).", "rev-vdW-DF2 force constants of an adsorbate by finite differences in our DFT code (114 atoms): 742 s on 16 vCPUs (AMD EPYC)."]}